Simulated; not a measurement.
{"subject": "A step of wet etching: the Ga–O bond of Ga(OH)₂(H₂O)–OSn(OH)₃, attacked in water by H₃O⁺ (hydrolysis), with 3 further water molecules", "context": "The cluster is a free molecule that stands for one site of an oxide of In, Ga, Zn or Sn, such as IGZO or ITO, with no lattice to hold it. A metal starts with at most four neighbours here, fewer than it has in many solids, and so may react far more easily than its film. Its levels include its uptake of water, which is taken to be fast, so they aren't like for like with a nonmetal's. It can take up only the case's own few waters, which it shares with any second metal, so it may still have too few. The etchant is met in acid baths. Clusters and etchants are crossed systematically, so this needn't be a workable etch, and one step's rate isn't a film's etch rate.", "cluster_smiles": "[OH][Sn]([OH])([OH])[O:2][Ga:1]([OH])([OH])<-[OH2]", "etchant_smiles": "[OH3+:3]", "numbered_atoms": "1 is the centre, 2 leaves it, and 3 or an atom like it attacks. Protons on N, O, S and halogens are free to move, so the names are of the starting forms.", "total_charge": 1, "method": {"search": "A learned potential (OrbMol-v2), with a correction for the solvent that we fitted to DFT, searched at random for the complexes, intermediates and saddles, with protons passing directly or by way of the other molecules. It kept only paths on which the named etchant breaks the named bond, though a water may bind the centre too, and which leave the cluster's other bonds whole. So an attack by another of the molecules, on another bond or on a capping group may be faster. It also left out structures with a further bridge to a metal, which can be much lower. Most of that search ran on a quicker network that we taught to copy the potential, which then refined the lowest. A second search tried more of the waters on each metal, and other ways of sharing them and their protons, at the minima and saddles of the likelier paths, and a third did so again at those that then seemed to decide the barrier. DFT converged those that seemed clearly lower, and ωB97M-V chose among them. B3LYP-D4 binds each of a metal's ligands about 10 kJ/mol more weakly than ωB97M-V. That, and its liking for H₃O⁺, were then allowed for in choosing those forms, the paths and the side wells. All structures are closed shells, so no path by way of radicals, or of the solid's own electrons and holes, was searched.", "structures_and_vibrations": "B3LYP-D4 in PySCF, in a C-PCM continuum of water with SMD's radii (but at least 2 Å for metals), then converged the lowest candidates, followed each saddle downhill to both its ends by relaxations in short steps, and gave the vibrations, by differences of its forces. Its basis is def2-SVP on H to F, and def2-TZVP on heavier atoms without the main groups' f functions, with diffuse functions on N, chalcogens and halogens. Every structure, vibration and energy here is from DFT or beyond. ", "energies": "Final energies are single points by PySCF, in the def2-TZVPD basis with density fitting, in SMD's continuum of water at 25 °C, with SMD18's radii for Br and I and at least 2 Å for each metal. Elements past Kr have def2's scalar-relativistic core potentials, and there is no other relativity, no spin–orbit coupling and no counterpoise correction. The second continuum is C-PCM, with 1.2 times the van der Waals radii (1.32 Å for H, and at least 2.4 Å for metals) and no surface tensions. The values in a vacuum are on the same structures. There most ions with two or more negative charges don't bind their last electrons, which only the basis holds in. CCSD(T) is a composite estimate of its basis limit in a vacuum, with ωB97M-V's solvation energy added: Hartree–Fock in quadruple zeta, MP2's correlation extrapolated from triple and quadruple zeta (both by PySCF), and Psi4's DLPNO-CCSD(T) less its local MP2 in triple zeta, with its normal cut-offs, but for a tight one on pairs and looser ones on triples. The bases are jun-cc-pV(n+d)Z for H, B to F and Al to Cl, cc-pwCVnZ for the d block, and aug-cc-pwCVnZ less its highest diffuse shell for the heavier p block, with core potentials from Cu on. The d block's outer cores and the heavier p block's d shells are correlated, and other cores are frozen. On 14 small reactions of ours, the local approximation was 0.014 eV (0.6% of their mean size) from canonical CCSD(T) on average, and at most 0.04 eV (3%), and bound every complex a little too weakly.", "charges_and_bond_orders": "Charges, Wiberg's bond orders (both in intrinsic atomic orbitals) and frontier levels are ωB97M-V's in SMD. Atoms are numbered by their lines in that point's own structure, and angles are in degrees.", "free_energies": "A free energy adds to each method's energy the zero-point and thermal terms of a rigid rotor and harmonic oscillator, with Grimme's free-rotor entropy for soft modes, at 1 mol/L. Each state is the lowest arrangement that was found for it, with no symmetry number or entropy of conformers, so values are for one bond. Changes of conformer and of hydrogen bonds, the moves of protons away from an intermediate's centre or within the reactants' and products' complexes, and a metal's uptake of water are all taken to be fast.", "barriers_and_rates": "The barrier is the largest rise in free energy along the path, from the separate reactants, their complex, or any intermediate that is reached before that rise's top. B3LYP-D4, with estimated thermal terms, judges which minima off the path are so reached. But where such a minimum seemed deep enough to raise the barrier, and its way in lay within about 30 kJ/mol of that top, ωB97M-V at 25 °C settles it for all methods. Every method's barrier is along the path that is lowest by ωB97M-V, which needn't be its own lowest. Rates are Eyring's, with no tunnelling or recrossing. The continuum is that of pure water at 25 °C at every temperature, which is a rough stand-in for a hot or concentrated bath, and its own entropy is counted in the energy. Bringing molecules together costs a gas's entropy here, so a barrier from the separate reactants probably grows too fast with temperature, by roughly 15 kJ/mol in 100 K, and these rates give no reliable activation energy."}, "known_errors": "These calculations missed their check against measurements, in every method. On 31 measured rates of molecules in water, ωB97M-V's barriers are 13 kJ/mol (17%) off on average, which is over a hundredfold in rate. It orders 49 of 53 clearly different pairs of molecules' rates rightly, but its differences are about as far off as the measured ones are large. Against 19 etch rates of Si, Ge and their compounds, each taken as one site's barrier, it's 27 kJ/mol (30%) off, and orders only 16 of 21 clear pairs rightly, so it doesn't predict selectivities. Its 22 activation energies are 30 kJ/mol (51%) too low on average. No molecule tested an oxidation, fluoride's attack on Si, or any bond of Si or Ge but Si–O, and nothing tested HfO₂, ZrO₂, a low-k film or any III–V compound but AlN. For metals, ωB97M-V's barriers are 15 kJ/mol (29%) too low on average for eight exchanges on dissolved Al and Ga. Against nine etch rates of metals' oxides they are 44 (54%) too low, and order only 8 of 14 clear pairs rightly. Water's own path also runs in such a bath, so a barrier above water's doesn't mean that this etchant slows the step. In our own tests, three new searches in place of the one, with an earlier and less thorough way of following them up, moved 102 barriers by 4 kJ/mol (6%) on average, 13 of them by over 10, and by at most 26. Converging and vibrating the structures again in a triple-zeta basis on every atom moved 21 smaller cases' barriers by 1.2 kJ/mol (1.4%) on average, and by at most 4. The forces leave out the grid's response. Adding it, on a finer grid, moved 34 structures' free energies by 0.3 kJ/mol on average (0.4% of a typical barrier), and by at most 3.", "separate_reactants": {"about": "The zero of every level is the cluster alone at 1 mol/L, and the etchant together with its waters at 1 mol/L, each in the continuum. Its metal has taken up no more water there, so the other levels include any that it then binds.", "cluster": {"centre": "Ga2", "centre's_charge": 1.39, "centre's_neighbours": [{"atoms": "Ga2–O5", "group": "O(Sn), which leaves", "length_ang": 1.844, "bond_order": 0.67, "charge": -1.02, "hydrogen_bonds_accepted": 0}, {"atoms": "Ga2–O1", "group": "OH", "length_ang": 1.831, "bond_order": 0.7, "charge": -0.94, "hydrogen_bonds_accepted": 0, "angle_from_the_leaving_atom": 111}, {"atoms": "Ga2–O3", "group": "OH", "length_ang": 1.832, "bond_order": 0.7, "charge": -0.94, "hydrogen_bonds_accepted": 0, "angle_from_the_leaving_atom": 116}, {"atoms": "Ga2–O4", "group": "OH₂", "length_ang": 2.006, "bond_order": 0.39, "charge": -0.7, "hydrogen_bonds_accepted": 0, "angle_from_the_leaving_atom": 103}], "highest_filled_eV": -10.922, "lowest_empty_eV": -0.224}, "etchant_with_its_waters": {"molecules": "H₃O⁺ + 3 H₂O", "highest_filled_eV": -12.24, "imaginary_modes_counted_as_real_per_cm": ["30i"]}}, "mechanism": "hydrolysis, in which the metal's uptake of water isn't counted as a step of its own", "lowest_path_found": [{"point": "the reactants' complex", "molecules": "GaSnH₁₄O₁₀⁺ + H₂O", "free_energy_at_25_C_kJ_per_mol": {"ωB97M-V": -77.3, "PBE0-D3(BJ)": -62.4, "r²SCAN-D4": -84.6, "LC-ωPBE-D3(BJ)": -68.5, "ωB97M-V in C-PCM": -87.0}, "energy_without_thermal_terms_by_ωB97M-V_kJ_per_mol": -164.4, "centre": "Ga6", "centre's_charge": 1.36, "centre's_neighbours": [{"atoms": "Ga6–O5", "group": "OH(Sn), which leaves", "length_ang": 1.936, "bond_order": 0.47, "charge": -0.83, "hydrogen_bonds_accepted": 0}, {"atoms": "Ga6–O7", "group": "OH", "length_ang": 1.876, "bond_order": 0.58, "charge": -0.86, "hydrogen_bonds_accepted": 1, "angle_from_the_leaving_atom": 107}, {"atoms": "Ga6–O8", "group": "OH₂", "length_ang": 2.079, "bond_order": 0.35, "charge": -0.71, "hydrogen_bonds_accepted": 0, "angle_from_the_leaving_atom": 88}, {"atoms": "Ga6–O9", "group": "OH₂", "length_ang": 2.071, "bond_order": 0.36, "charge": -0.71, "hydrogen_bonds_accepted": 0, "angle_from_the_leaving_atom": 87}, {"atoms": "Ga6–O11", "group": "OH", "length_ang": 1.834, "bond_order": 0.72, "charge": -0.92, "hydrogen_bonds_accepted": 0, "angle_from_the_leaving_atom": 124}], "imaginary_modes_counted_as_real_per_cm": ["126i"]}, {"point": "saddle 1", "what": "Between the two ends of its descents, Ga6–O5 breaks and H26 moves from O12 to O1.", "unstable_mode_per_cm": "94i", "that_mode_mostly_changes": ["O5–Ga6"], "free_energy_at_25_C_kJ_per_mol": {"ωB97M-V": -32.9, "PBE0-D3(BJ)": -12.8, "r²SCAN-D4": -39.5, "LC-ωPBE-D3(BJ)": -21.2, "ωB97M-V in C-PCM": -39.9}, "energy_without_thermal_terms_by_ωB97M-V_kJ_per_mol": -117.0, "centre": "Ga6", "centre's_charge": 1.34, "centre's_neighbours": [{"atoms": "Ga6–O5", "group": "OH(Sn), which leaves", "length_ang": 2.594, "bond_order": 0.15, "charge": -0.86, "hydrogen_bonds_accepted": 1}, {"atoms": "Ga6–O7", "group": "OH₂", "length_ang": 2.007, "bond_order": 0.4, "charge": -0.71, "hydrogen_bonds_accepted": 0, "angle_from_the_leaving_atom": 86}, {"atoms": "Ga6–O8", "group": "OH₂", "length_ang": 2.087, "bond_order": 0.34, "charge": -0.67, "hydrogen_bonds_accepted": 0, "angle_from_the_leaving_atom": 80}, {"atoms": "Ga6–O9", "group": "OH", "length_ang": 1.85, "bond_order": 0.68, "charge": -0.94, "hydrogen_bonds_accepted": 0, "angle_from_the_leaving_atom": 164}, {"atoms": "Ga6–O11", "group": "OH₂", "length_ang": 2.038, "bond_order": 0.36, "charge": -0.69, "hydrogen_bonds_accepted": 0, "angle_from_the_leaving_atom": 64}, {"atoms": "Ga6–O12", "group": "OH", "length_ang": 1.883, "bond_order": 0.58, "charge": -0.85, "hydrogen_bonds_accepted": 1, "angle_from_the_leaving_atom": 84}], "other_changing_bonds": [{"atoms": "O1–H26", "length_ang": 1.051, "bond_order": 0.61}, {"atoms": "O12–H26", "length_ang": 1.457, "bond_order": 0.22}]}, {"point": "the products' complex", "molecules": "SnH₈O₆ + GaH₆O₄⁺ + H₂O", "free_energy_at_25_C_kJ_per_mol": {"ωB97M-V": -55.6, "PBE0-D3(BJ)": -54.1, "r²SCAN-D4": -70.2, "LC-ωPBE-D3(BJ)": -55.2, "ωB97M-V in C-PCM": -62.5}, "energy_without_thermal_terms_by_ωB97M-V_kJ_per_mol": -130.7, "centre": "Ga6", "centre's_charge": 1.46, "centre's_neighbours": [{"atoms": "Ga6–O5", "group": "OH(Sn), which leaves", "length_ang": 3.669, "bond_order": 0, "charge": -0.84, "hydrogen_bonds_accepted": 1}, {"atoms": "Ga6–O7", "group": "OH", "length_ang": 1.838, "bond_order": 0.65, "charge": -0.85, "hydrogen_bonds_accepted": 1}, {"atoms": "Ga6–O8", "group": "OH₂", "length_ang": 1.915, "bond_order": 0.48, "charge": -0.73, "hydrogen_bonds_accepted": 0}, {"atoms": "Ga6–O9", "group": "OH", "length_ang": 1.813, "bond_order": 0.77, "charge": -0.91, "hydrogen_bonds_accepted": 0}, {"atoms": "Ga6–O12", "group": "OH₂", "length_ang": 1.918, "bond_order": 0.48, "charge": -0.72, "hydrogen_bonds_accepted": 0}]}], "barrier": {"at_25_C_kJ_per_mol": {"ωB97M-V": 44.4, "PBE0-D3(BJ)": 49.6, "r²SCAN-D4": 45.0, "LC-ωPBE-D3(BJ)": 47.3, "ωB97M-V in C-PCM": 47.2}, "range_over_the_methods_kJ_per_mol": 5.2, "that_range_as_percent_of_ωB97M-V's_barrier": 12, "by_ωB97M-V_it_runs": "from the reactants' complex to saddle 1", "its_parts_by_ωB97M-V_kJ_per_mol": {"energy_in_a_vacuum": 92.5, "the_continuum": -45.1, "zero_point_energy": -3.0, "thermal_enthalpy": -0.5, "minus_T_times_entropy": 0.5}, "the_same_rise_by_the_structures'_B3LYP-D4_kJ_per_mol": 51.9}, "rates": [{"celsius": 25, "barrier_by_ωB97M-V_kJ_per_mol": 44.4, "log10_of_the_rate_per_second_with_1_mol_per_L_of_etchant": {"ωB97M-V": 5.0, "PBE0-D3(BJ)": 4.1, "r²SCAN-D4": 4.9, "LC-ωPBE-D3(BJ)": 4.5, "ωB97M-V in C-PCM": 4.5}}, {"celsius": 80, "barrier_by_ωB97M-V_kJ_per_mol": 44.5, "log10_of_the_rate_per_second_with_1_mol_per_L_of_etchant": {"ωB97M-V": 6.3, "PBE0-D3(BJ)": 5.5, "r²SCAN-D4": 6.2, "LC-ωPBE-D3(BJ)": 5.9, "ωB97M-V in C-PCM": 5.9}}, {"celsius": 160, "barrier_by_ωB97M-V_kJ_per_mol": 44.7, "log10_of_the_rate_per_second_with_1_mol_per_L_of_etchant": {"ωB97M-V": 7.6, "PBE0-D3(BJ)": 6.9, "r²SCAN-D4": 7.5, "LC-ωPBE-D3(BJ)": 7.2, "ωB97M-V in C-PCM": 7.2}}], "net_reaction": {"about": "That bond's reaction with the neutral reagent, between separate molecules in the continuum with no explicit water, each at 1 mol/L but for water, which is pure. Against eight measured equilibria, ωB97M-V's net reactions are 28 kJ/mol (109%) too favourable for the four in which HF replaces a borate's OH, and 6 (47%) off on average for the rest.", "smiles": "O + [OH][Ga]([OH])(<-[OH2])[O][Sn]([OH])([OH])[OH] >> [OH][Ga]([OH])([OH])<-[OH2] + [OH][Sn]([OH])([OH])[OH]", "free_energy_at_25_C_kJ_per_mol": {"ωB97M-V": -2.6, "PBE0-D3(BJ)": 0.6, "r²SCAN-D4": 1.3, "LC-ωPBE-D3(BJ)": -0.8, "CCSD(T)": -0.9, "ωB97M-V in C-PCM": 2.8}, "energy_without_thermal_terms_by_ωB97M-V_kJ_per_mol": 31.8}, "starts_in_the_search": 12402, "doubts": ["Some of these results are doubtful; see the notes after them."], "series": ["Ga(OH)₂(H₂O) bound to a metal through O, in which what changes is the group that leaves", "Ga(OH)₂(H₂O)–OSn(OH)₃ with each etchant"], "structures_ang": {"the separate cluster": ["O -2.381 1.336 1.273", "Ga -0.571 1.055 1.256", "O 0.352 1.972 2.545", "O -0.323 -0.885 1.705", "O 0.093 1.187 -0.459", "Sn 0.499 -0.240 -1.719", "O -0.702 -0.440 -3.279", "O 2.225 -0.021 -2.659", "O 0.503 -1.881 -0.553", "H -2.714 1.474 2.173", "H 1.310 1.914 2.405", "H 0.316 -1.042 2.421", "H -0.012 -1.418 0.903", "H -1.635 -0.501 -3.011", "H 2.954 0.146 -2.037", "H 0.086 -2.656 -0.966"], "the reactants' complex": ["O -0.651 -2.582 -1.467", "Sn 1.582 0.430 -0.413", "O 3.594 0.352 -0.377", "O 1.239 -0.741 -2.031", "O -0.540 0.673 -0.409", "Ga -1.763 0.234 1.027", "O -0.907 -1.054 2.089", "O -0.884 1.754 2.140", "O -2.520 -1.225 -0.233", "O 1.354 -1.231 0.975", "O -3.395 1.032 1.278", "O 1.504 1.754 1.118", "O 1.607 2.182 -1.809", "H 1.448 -2.101 0.552", "H 3.943 -0.231 -1.069", "H 2.065 -1.084 -2.411", "H -0.764 -0.736 2.994", "H -1.302 2.619 2.003", "H -1.818 -1.780 -0.707", "H -3.124 -1.848 0.203", "H 0.064 -1.939 -1.726", "H -0.905 0.441 -1.278", "H 0.439 -1.232 1.481", "H -4.091 0.577 0.783", "H 0.995 2.118 -2.564", "H -0.967 -2.969 -2.297", "H 2.288 1.698 1.687", "H 1.432 3.043 -1.390", "H 0.080 1.847 1.849"], "saddle 1": ["O 1.050 1.870 0.803", "Sn 1.775 -0.179 0.709", "O 1.706 -0.445 2.716", "O 3.699 0.445 0.576", "O -0.189 -0.758 0.596", "Ga -1.938 0.501 -0.849", "O -0.458 0.761 -2.180", "O -3.157 -0.112 0.730", "O -3.306 0.924 -2.021", "O 2.428 -2.353 0.565", "O -1.759 -1.493 -1.227", "O -1.364 1.998 0.139", "O 1.696 -0.271 -1.341", "H 1.563 2.512 0.284", "H 2.542 -0.189 3.137", "H 4.093 0.572 1.453", "H -0.304 1.702 -2.366", "H -3.502 -1.019 0.666", "H -4.160 0.973 -1.570", "H 2.110 -2.922 1.287", "H 2.165 -2.795 -0.262", "H -0.561 -0.916 1.478", "H -0.999 -1.657 -0.604", "H -2.753 -0.042 1.612", "H -1.453 -1.703 -2.127", "H 0.040 1.963 0.527", "H -1.922 2.195 0.906", "H 0.453 0.367 -1.886", "H 2.506 0.070 -1.752"], "the products' complex": ["O -0.155 1.336 0.284", "Sn 1.124 -0.250 0.542", "O 2.246 -1.914 0.799", "O 2.691 1.053 0.360", "O -0.568 -1.372 0.908", "Ga -2.632 -0.222 -1.899", "O -1.106 -0.378 -2.912", "O -2.397 -1.692 -0.695", "O -4.310 -0.088 -2.573", "O 2.926 2.072 2.841", "O 1.133 0.162 2.728", "O -2.369 1.322 -0.793", "O 1.068 -0.633 -1.602", "H 0.325 2.139 0.026", "H 3.188 -1.690 0.862", "H 3.482 0.603 0.022", "H -1.026 0.298 -3.603", "H -1.582 -1.559 0.018", "H -4.501 -0.785 -3.219", "H 3.040 1.814 1.888", "H 3.758 1.834 3.280", "H -0.339 -2.234 1.291", "H 0.268 0.422 3.088", "H -3.195 -1.937 -0.198", "H 1.782 0.900 2.954", "H -1.410 1.333 -0.303", "H -3.058 1.488 -0.128", "H 1.429 -1.504 -1.841", "H 0.188 -0.517 -2.124"]}, "notes_on_the_results": {"doubts": ["For the reactants' complex: a further imaginary mode of 126i cm⁻¹ remained, though it was pushed along that mode and relaxed again."]}, "run_times": ["search by a learned potential (OrbMol-v2) plus a model of solvation (29 atoms): 632 s on 32 vCPUs (AMD EPYC).", "convergence of saddles, with the descents to their ends, by B3LYP-D4 in C-PCM water, in PySCF, 2 runs (29 atoms): 460 to 1,036 s each on 16 vCPUs (AMD EPYC).", "relaxation of the lowest candidates by B3LYP-D4 in C-PCM water, in PySCF, 5 runs (29 atoms): 219 to 577 s each on 16 vCPUs (AMD EPYC, Intel Xeon).", "search by a learned potential (OrbMol-v2) plus a model of solvation, 5 runs (13 to 29 atoms): 116 to 728 s each on 16 vCPUs (AMD EPYC, Intel Xeon).", "vibrations by B3LYP-D4 in C-PCM water, in PySCF, 4 runs (29 atoms): 732 to 1,244 s each on 32 vCPUs (AMD EPYC, Intel Xeon).", "def2-TZVPD single points in PySCF, in four functionals in SMD water, and in ωB97M-V also in C-PCM and a vacuum, 6 runs (29 atoms): 830 to 986 s each on 8 vCPUs (AMD EPYC, Intel Xeon).", "relaxation of the lowest candidates by B3LYP-D4 in C-PCM water, in PySCF (16 atoms): 330 s on 8 vCPUs (AMD EPYC).", "vibrations by B3LYP-D4 in C-PCM water, in PySCF (16 atoms): 358 s on 16 vCPUs (Intel Xeon).", "relaxation of the lowest candidates by B3LYP-D4 in C-PCM water, in PySCF, 4 runs (3 to 13 atoms): 17 to 134 s each on 4 vCPUs (AMD EPYC).", "vibrations by B3LYP-D4 in C-PCM water, in PySCF, 4 runs (3 to 13 atoms): 7 to 166 s each on 4 vCPUs (AMD EPYC, Intel Xeon).", "search by a learned potential (OrbMol-v2) plus a model of solvation, 3 runs (3 to 10 atoms): 10 to 220 s each on 4 vCPUs (AMD EPYC).", "def2-TZVPD single points in PySCF, in four functionals in SMD water, and in ωB97M-V also in C-PCM and a vacuum, 5 runs (3 to 16 atoms): 18 to 539 s each on 4 vCPUs (AMD EPYC)."]}